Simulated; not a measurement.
{"formula": "MnRh3Al2", "space_group": "P4/mmm", "property": "relaxed structure and formation energy", "method": {"name": "r²SCAN", "program": "dft", "known_error": "On magnetic metals in our tests, it missed measured formation enthalpies by 0.08 eV per atom and volumes by 2% on average. Its competing phases and elements may have used any of our builds. Put on one zero, their energies agreed within 0.13 meV per atom in nine of ten, but about one magnetic run in fifty ended in another state."}, "notes": ["A learned potential took the relaxation's first steps, and DFT finished it. No distortion of lower symmetry was looked for, except any that an order of spins or orbitals brings, so the crystal may be unstable against one.", "The hull is built from a list of measured and predicted phases of these elements, in the same method. Most of those were relaxed by a learned potential and then loosely by DFT, which in a few left the potential's cell as it was.", "In our tests the cohesive energies of 22 transition metals missed by 0.4 eV per atom on average, and a compound carries its elements' errors in proportion.", "The states at the Fermi level are averaged over about 0.1 eV.", "A label such as Rh1 counts that element's sites, in the structure's order.", "The formation energy is relative to antiferromagnetic δ-Mn (lower in r²SCAN than its usual form), fcc Rh and fcc Al.", "r²SCAN can give a metal moments that are too large, or that the real one lacks, and can choose the wrong order."], "structure": {"cell": {"a": 2.998, "c": 9.016}, "sites": [["Mn", "1a", 0, 0, 0], ["Rh", "1d", 0.5, 0.5, 0.5], ["Rh", "2h", 0.5, 0.5, 0.1758], ["Al", "2g", 0, 0, 0.3322]], "relaxed_in": "r²SCAN", "before_relaxation": {"source": "a calculated one from the Alexandria database", "space_group": "P4/mmm", "cell": {"a": 3.013, "c": 9.109}, "sites": [["Mn", "1a", 0, 0, 0], ["Rh", "1d", 0.5, 0.5, 0.5], ["Rh", "2h", 0.5, 0.5, 0.1746], ["Al", "2g", 0, 0, 0.332]]}}, "values": {"formation_energy_eV_per_atom": -0.956, "energy_above_hull_meV_per_atom": 15, "cohesive_energy_eV_per_atom": 5.41, "band_gap_eV": 0.0, "states_at_fermi_level_per_eV_per_atom": 0.24, "unenhanced_sommerfeld_coefficient_mJ_per_K2_per_mol_of_atoms": 0.57, "density_g_per_cm3": 8.56, "volume_Å3_per_atom": 13.51, "magnetic_order": "antiferromagnetic", "kind_of_order_is_decided_in_this_method": true, "net_moment_μB_per_formula_unit": 0.0, "dimensions_of_bonding": 3, "is_polar": false, "nearest_neighbours_Å": {"Rh–Al": 2.55, "Mn–Rh": 2.65}, "neighbours": {"Mn": "8 Rh at 2.65 Å, 2 Al at 3.00 Å and 4 Mn at 3.00 Å", "Rh1": "8 Al at 2.60 Å and 6 Rh (2 at 2.92 and 4 at 3.00 Å)", "Rh2": "4 Al at 2.55 Å, 4 Mn at 2.65 Å and 5 Rh (1 at 2.92 and 4 at 3.00 Å)", "Al": "8 Rh (4 at 2.55 and 4 at 2.60 Å), 1 Mn at 3.00 Å and 5 Al (4 at 3.00 and 1 at 3.03 Å)"}, "lowest_mixture_of_other_formulas": [{"formula": "MnRh4Al3", "space_group": "I4/mmm", "share_of_atoms": 0.667, "formation_energy_eV_per_atom": -1.026, "structure_is_by_analogy": true}, {"formula": "Rh2MnAl", "space_group": "Fm-3m", "share_of_atoms": 0.333, "formation_energy_eV_per_atom": -0.845, "structure_is_from": "the Materials Project"}], "energy_above_that_mixture_meV_per_atom": 10}, "notes_on_the_results": {"notes": ["The crystal lies 15 meV per atom above another structure of this formula, one built by analogy with a form of MnNi₃Al₂, in space group P-3m1. That structure has a formation energy of −0.970 eV per atom and 13.5 Å³ per atom, and is listed with 6 atoms in its primitive cell. On its own mesh of k-points, that structure's gap is zero in r²SCAN.", "The relaxed crystal is itself among the listed phases, one from Alexandria.", "Its electrons could fill whole bands, but these overlap the next by at least 1.93 eV."]}, "run_times": {"relaxation_and_ground_state": ["The learned potential PET-OMat, first guess at the structure, which DFT may not use (6 atoms): 6 s on 4 vCPUs (Intel Xeon).", "r²SCAN single point, 12 runs (spin-polarised): from 8 s (6 atoms, 128 k-points) to 20 s (6 atoms, 1,152 k-points) on 4 vCPUs (AMD EPYC), summing to 2.5 min.", "r²SCAN single point, 4 runs (spin-polarised): from 12 s (24 atoms, 108 k-points, light settings) to 27 s (24 atoms, 128 k-points, light settings) on 16 vCPUs, summing to 73 s.", "r²SCAN relaxation, 3 runs (spin-polarised): from 9 s (6 atoms, 486 k-points, 5 steps) to 17 s (12 atoms, 576 k-points, 4 steps) on 16 vCPUs (AMD EPYC), summing to 40 s.", "r²SCAN single point with band energies (12 atoms, 576 k-points, bands at 155 k-points, spin-polarised): 21 s on 16 vCPUs (AMD EPYC).", "Together these used 46 vCPU-minutes."]}}